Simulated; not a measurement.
{"formula": "Sr2ScZrO6", "space_group": "C2/m", "property": "lattice thermal conductivity", "of": {"temperature_K": 300}, "method": {"name": "harmonic phonons by finite displacements in r²SCAN", "program": "Our DFT code for the forces and phonopy 4.13 for the interpolation, with our own scripts for the force constants and sums", "known_error": "In our tests of r²SCAN, 11 of 136 crystals with a measured structure had an imaginary mode, and in 7 crystals whose lowest mode was at 20i to 73i cm⁻¹, VASP's lay within 9 cm⁻¹ of it."}, "notes": ["The electrons are smeared by 0.15 eV, which weakens any anomaly that comes from the Fermi surface.", "The k-points can move a metal's low modes far: in our tests a denser mesh raised one by half in one metal, and made a large imaginary one real in another.", "The spectrum is that of this magnetic state, and weak moments that the real metal lacks could hide an instability.", "Wavevectors q are in the reciprocal axes of the conventional cell.", "The remaining notes are on the crystal's structure and ground state.", "r²SCAN can give a metal moments that are too large, or that the real one lacks, and can choose the wrong order."], "caution": "Some of these results are doubtful; see the notes after them.", "values": {"conductivity_W_per_m_K": null}, "structure": {"cell": {"a": 10.032, "b": 5.801, "c": 5.831, "beta": 125.38}, "sites": [["Sr", "4i", 0.2504, 0, 0.7594], ["Sc", "2a", 0, 0, 0], ["Zr", "2d", 0, 0.5, 0.5], ["O", "4i", 0.2504, 0, 0.327], ["O", "8j", 0.0416, 0.2502, 0.7912]], "relaxed_in": "r²SCAN", "starting_structure": "a calculated one from the Alexandria database"}, "ground_state": {"method": "r²SCAN", "program": "our DFT code", "energy_above_hull_meV_per_atom": 87, "magnetic_order": "ferromagnetic"}, "notes_on_the_results": {"notes": ["No conductivity was calculated, since the Boltzmann equation needs every phonon to be real.", "The imaginary modes weren't calculated again with more k-points, although too few can make one where the bands are steep.", "There are imaginary modes at 1 of the 6 wavevectors that were calculated. The lowest calculated mode is 68i cm⁻¹ at the zone-boundary point q = (1, 0, 0). It has 55% of its kinetic energy on O and 45% on Sr. O moves furthest. So in r²SCAN the crystal would distort at 0 K, but that functional can invent such a mode in a magnetic metal. In our test it gave a stable ferromagnet (hcp Co) a mode of about 250i cm⁻¹ in two codes, where PBEsol has a real one at 266 cm⁻¹.", "The remaining notes are on the crystal's structure and ground state.", "The crystal's carriers and moments are those of holes in its anions' p bands. A functional without exact exchange spreads such holes too far, and so can a hybrid on the same symmetric structure. A real crystal would probably trap them, on single anions or in bonds between two, and not be a magnetic metal."]}, "run_times": {"this_property": ["Our DFT code, r²SCAN single point, 85 runs (spin-polarised): from 18 s (10 atoms, 8×8×8 k-mesh) to 2.5 min (20 atoms, 256 k-points) on 16 vCPUs, summing to 1.8 h.", "phonopy, phonon spectrum and thermal properties from given force constants (10 atoms): 2 s on 4 vCPUs (AMD EPYC).", "phonopy, phonon density of states from given force constants (10 atoms): 2 s on 4 vCPUs (AMD EPYC).", "Together these used 29 vCPU-hours."]}}